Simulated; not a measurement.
{"formula": "Ba3Co10O17", "space_group": "R-3m", "property": "a calculation that gave no result", "of": {"calculation": "the Raman spectrum"}, "method": {"name": "the Raman spectrum, for the crystal as relaxed in r²SCAN+U (U = 2.3 eV on Co)", "program": "dft"}, "notes": ["The remaining notes are on the crystal's structure and ground state.", "r²SCAN+U can choose the wrong magnetic order, or give one to a crystal that really has none."], "caution": "The crystal's structure or ground state is in some doubt; see the notes after the results.", "structure": {"cell": {"a": 5.683, "c": 35.786}, "sites": [["Ba", "3a", 0, 0, 0], ["Ba", "6c", 0, 0, 0.3995], ["Co", "3b", 0, 0, 0.5], ["Co", "6c", 0, 0, 0.0878], ["Co", "6c", 0, 0, 0.2317], ["Co", "6c", 0, 0, 0.3045], ["Co", "9d", 0.5, 0, 0.5], ["O", "6c", 0, 0, 0.1404], ["O", "9e", 0.5, 0, 0], ["O", "18h", 0.153, 0.847, 0.1971], ["O", "18h", 0.1518, 0.8482, 0.7347]], "relaxed_in": "r²SCAN+U (U = 2.3 eV on Co)", "starting_structure": "a measured one from the Crystallography Open Database"}, "ground_state": {"method": "r²SCAN+U", "program": "dft", "energy_above_hull_meV_per_atom": 43, "magnetic_order": "ferromagnetic", "kind_of_order_is_decided_in_this_method": false}, "notes_on_the_results": {"notes": ["It was stopped before it finished.", "The remaining notes are on the crystal's structure and ground state.", "The magnetic order is undecided, since a search that included doubled cells couldn't be completed, and an order in one may lie lower.", "The ground state's Fermi level lies about 1.5 eV below a gap of about 0.3 eV, with 3 holes between them for every 30 atoms.", "The crystal comes out as a metal with its U, which suits insulators: a U favours moments, and an order of charges or orbitals that would open a gap can be missed."]}, "run_times": {"this_calculation": ["r²SCAN+U finite-difference Γ-point phonons with their ground state, unfinished (30 atoms, 324 k-points, spin-polarised): 6.3 h on 32 vCPUs (Intel Xeon)."]}}